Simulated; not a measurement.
{"formula": "V4OF11", "space_group": "P1", "property": "magnetic ordering temperature, exchange couplings and magnons", "method": {"name": "r²SCAN+U (U = 1 eV on V) fit to collinear orders' energies, with a classical Monte Carlo", "program": "The DFT code and UppASD 6.0.2", "known_error": "On oxides and fluorides with a U it was mostly too low, and came within a quarter of the measured ordering temperature for 7 of 9 in our first test but only 1 of 11 in a second, where it gave 0.1 to 2 times the measured one, and it was far too high for a ferromagnetic iodide."}, "notes": ["The couplings are from the energies of collinear orders, with the relaxed crystal held. 24 runs were made, in cells of up to 32 atoms. The k-meshes have 27 to 54 points.", "The Curie–Weiss temperature is much rougher than an ordering temperature, and can have the wrong sign where couplings compete.", "A coupling's neighbours are the number of such pairs that an atom of its first site has, on average.", "With a U the couplings and magnons may still be too strong. Classical spins order too low, which can hide that in the temperature.", "An element's sites are numbered as they come in the structure.", "The remaining notes are on the crystal's structure and ground state.", "In our tests on five chlorides and bromides, the gap in r²SCAN with a U was up to 1.5 eV too narrow. We have tested no fluoride, whose gap may be several eV too narrow.", "r²SCAN+U can choose the wrong magnetic order, or give one to a crystal that really has none."], "structure": {"cell": {"a": 5.057, "b": 5.359, "c": 7.389, "alpha": 93.28, "beta": 90.02, "gamma": 90.48}, "sites": [["V", "1a", 0, 0, 0], ["V", "1a", -0.0017, 0.0002, 0.5007], ["V", "1a", 0.4717, 0.4816, 0.506], ["V", "1a", 0.5008, 0.5011, 0.0008], ["O", "1a", 0.222, 0.2933, 0.545], ["F", "1a", 0.108, 0.9891, 0.2499], ["F", "1a", 0.1914, 0.6834, 0.9418], ["F", "1a", 0.296, 0.7971, 0.5584], ["F", "1a", 0.3099, 0.1828, 0.9425], ["F", "1a", 0.389, 0.5013, 0.2496], ["F", "1a", 0.6133, 0.5055, 0.7508], ["F", "1a", 0.689, 0.8199, 0.057], ["F", "1a", 0.7057, 0.2017, 0.4402], ["F", "1a", 0.7839, 0.6939, 0.4513], ["F", "1a", 0.81, 0.3177, 0.0568], ["F", "1a", 0.887, 0.0044, 0.7498]], "relaxed_in": "r²SCAN+U (U = 1 eV on V)", "starting_structure": "a calculated one from the Materials Project"}, "values": {"curie_temperature_K": 47, "mean_field_temperature_K": 210, "curie_weiss_temperature_K": 111, "model_keeps_the_order": true, "magnon_bandwidth_meV": 164, "spin_wave_stiffness_meV_Å2": 41, "exchange_stiffness_pJ_per_m": 0.57, "mean_spins_with_what_they_induce_μB": {"V1": 2.0, "V2": 2.0, "V3": 1.0, "V4": 2.0}, "chief_couplings": [{"pair": "V2–V3", "distance_Å": 3.5, "neighbours": 1, "J_meV": 48.9}, {"pair": "V2–V3", "distance_Å": 3.68, "neighbours": 1, "J_meV": 1.1}, {"pair": "V2–V3", "distance_Å": 3.72, "neighbours": 1, "J_meV": 0.8}, {"pair": "V2–V3", "distance_Å": 3.84, "neighbours": 1, "J_meV": 1.7}, {"pair": "V3–V4", "distance_Å": 3.65, "neighbours": 1, "J_meV": 0.7}, {"pair": "V3–V4", "distance_Å": 3.74, "neighbours": 1, "J_meV": 1.5}, {"pair": "V1–V4", "distance_Å": 3.67, "neighbours": 1, "J_meV": 4.2}, {"pair": "V1–V4", "distance_Å": 3.67, "neighbours": 1, "J_meV": 3.3}, {"pair": "V1–V4", "distance_Å": 3.7, "neighbours": 1, "J_meV": 2.7}, {"pair": "V1–V4", "distance_Å": 3.7, "neighbours": 1, "J_meV": 1.8}, {"pair": "V1–V2", "distance_Å": 3.69, "neighbours": 1, "J_meV": 3.7}, {"pair": "V1–V2", "distance_Å": 3.69, "neighbours": 1, "J_meV": 3.3}, {"pair": "V3–V3", "distance_Å": 5.06, "neighbours": 2, "J_meV": 1.1}]}, "ground_state": {"method": "r²SCAN+U", "program": "dft", "energy_above_hull_meV_per_atom": 1, "magnetic_order": "ferromagnetic"}, "notes_on_the_results": {"notes": ["They are fitted to E = −Σ J e·e over pairs of unit vectors, so a positive J favours parallel spins. There are 16 couplings, out to 5.1 Å, which take in those of longer bonds. Of the couplings, 3 are too small to tell from none, and taken as none. The fit has no separate term for 2 bonds within that reach, the shortest at 5.06 Å, so their couplings are either missing or taken in by others. The fit misses the energies by 0.27 meV per spin, where those energies span 37 meV per spin.", "All of one atom's couplings add up to: V1 +19.0, V2 +59.6, V3 +56.9, V4 +14.1 meV.", "In the model this order is stable against every small turn, so no spiral, canting or other order lies lower.", "The magnons are from linear spin-wave theory without anisotropy. Their stiffness is the geometric mean of three principal values that run from 29 to 68 meV Å².", "With the same couplings, quantum spins that all had one S would have mean-field and Curie–Weiss temperatures (S + 1)/S times as large as these classical ones. But the model's moments differ in size, and if the real spins do too, no such factor holds."]}, "run_times": {"this_property": ["r²SCAN+U single point, 24 runs (spin-polarised): from 12 s (16 atoms, 54 k-points) to 66 s (32 atoms, 3×3×3 k-mesh) on 16 vCPUs (AMD EPYC), summing to 13 min.", "UppASD, classical Heisenberg Monte Carlo temperature scan with the model's ground state and spin waves (4 spins and 13 couplings per cell, supercells of some thousands of spins): 36 s on 16 vCPUs (AMD EPYC).", "Together these used 3.5 vCPU-hours."]}}